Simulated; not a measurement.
{"formula": "Rb2Cd(SeO3)2", "space_group": "R-3m", "property": "electronic permittivity and Born charges", "method": {"name": "HSE06 perturbation theory, with the ions held, on the structure from r²SCAN", "program": "dft", "known_error": "In our tests of HSE06 on 19 crystals without moments, the electronic permittivity was typically 2% from the measured one, and at worst 35% too low."}, "notes": ["The indices and the reflectance, at normal incidence, hold well below the gap and above the vibrations, and the polarisability is by Clausius and Mossotti's relation. A single permittivity is a mean over directions, and the single index and the reflectance follow from the mean electronic permittivity. The principal indices are listed lowest first, and the birefringence is their spread.", "Tensors have x along a and y in the plane of a and b, and a Born tensor is that of the atom at its site's listed position, with a row for each direction of the field.", "The structure's stability wasn't tested in HSE06.", "The remaining notes are on the crystal's structure and ground state.", "The gap in r²SCAN is typically 20 to 30% too narrow, by our tests."], "structure": {"cell": {"a": 5.756, "c": 19.718}, "sites": [["Rb", "6c", 0, 0, 0.1968], ["Cd", "3a", 0, 0, 0], ["Se", "6c", 0, 0, 0.3732], ["O", "18h", 0.1546, 0.8454, 0.5903]], "relaxed_in": "r²SCAN", "starting_structure": "a measured one from the Crystallography Open Database"}, "values": {"electronic_permittivity": 2.95, "refractive_index": 1.72, "principal_refractive_indices": [1.612, 1.766, 1.766], "birefringence": 0.154, "reflectance_below_the_gap": 0.07, "electronic_polarisability_Å3_per_formula_unit": 17.7, "electronic_permittivity_tensor": [[3.12, 0, 0], [0, 3.12, 0], [0, 0, 2.6]], "born_charges_e": [{"site": "Rb", "mean": 1.32, "tensor": [[1.26, 0, 0], [0, 1.26, 0], [0, 0, 1.43]]}, {"site": "Cd", "mean": 2.57, "tensor": [[2.9, 0, 0], [0, 2.9, 0], [0, 0, 1.9]]}, {"site": "Se", "mean": 2.33, "tensor": [[2.97, 0, 0], [0, 2.97, 0], [0, 0, 1.05]]}, {"site": "O", "mean": -1.64, "tensor": [[-2.28, 0.67, 0.49], [0.67, -1.51, -0.28], [0.04, -0.03, -1.14]]}]}, "ground_state": {"method": "r²SCAN", "program": "dft", "energy_above_hull_meV_per_atom": 0, "magnetic_order": "none"}, "run_times": {"this_property": ["HSE06 single point (11 atoms, 16 k-points): 9 s on 16 vCPUs (Intel Xeon).", "HSE06 DFPT permittivity and Born charges with their ground state (11 atoms, 16 k-points, further k-points of its own for the field's response): 72 s on 16 vCPUs (Intel Xeon).", "Together these used 22 vCPU-minutes."]}}